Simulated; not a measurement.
{"formula": "Zn2SnSb3", "space_group": "Cc", "property": "band gap", "method": {"name": "HSE06, without phonons or spin–orbit coupling, but for the values that name the coupling", "program": "dft", "known_error": "In our tests HSE06 closed several narrow gaps, of up to 0.3 eV, and an optical one of 0.75 eV. A zero can also be false where the real crystal has a lower symmetry."}, "structure": {"cell": {"a": 7.597, "b": 13.102, "c": 7.553, "beta": 109.27}, "sites": [["Zn", "4a", 0, 0.0818, 0], ["Zn", "4a", 0.0128, 0.2482, 0.501], ["Sn", "4a", 0.0131, 0.4129, 0.0094], ["Sb", "4a", 0.3669, 0.0931, 0.1136], ["Sb", "4a", 0.3751, 0.2613, 0.6353], ["Sb", "4a", 0.4042, 0.4156, 0.1346]], "relaxed_in": "r²SCAN+rVV10", "starting_structure": "a calculated one from the Alexandria database"}, "values": {"band_gap_eV": 0.0, "band_gap_with_spin_orbit_eV": 0.0}, "ground_state": {"method": "r²SCAN+rVV10", "program": "dft", "energy_above_hull_meV_per_atom": 44, "band_gap_eV": 0.0, "band_gap_with_spin_orbit_eV": 0.0, "magnetic_order": "none"}, "notes_on_the_results": {"notes": ["When HSE06 is made self-consistent with spin–orbit coupling, there is still no gap."]}, "run_times": {"this_property": ["HSE06 single point with band energies (12 atoms, 36 k-points, bands at 8 k-points): 49 s on 16 vCPUs (AMD EPYC).", "r²SCAN+SOC single point with band energies (12 atoms, 100 k-points, with a search for the band edges over many further k-points): 42 s on 16 vCPUs (AMD EPYC).", "HSE06+SOC single point with band energies (12 atoms, 36 k-points, bands at 2 k-points): 3.2 min on 32 vCPUs (AMD EPYC).", "r²SCAN single point (12 atoms, 3×3×3 k-mesh): 12 s on 4 vCPUs (AMD EPYC).", "r²SCAN single point (12 atoms, 294 k-points): 20 s on 16 vCPUs (AMD EPYC).", "r²SCAN single point with band energies (12 atoms, 135 k-points, bands at 186 k-points): 38 s on 16 vCPUs (AMD EPYC).", "Together these used 2.4 vCPU-hours."]}}